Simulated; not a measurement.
{"formula": "Rb2MgH4", "space_group": "Pnma", "property": "Seebeck coefficient against doping and temperature", "of": {"carriers": "holes"}, "method": {"name": "Boltzmann equation at a constant relaxation time, on HSE06's bands with spin–orbit coupling, as our own script fitted them to its levels and r²SCAN's", "program": "The DFT code and BoltzTraP2 26.3.1", "known_error": "In our only tests with gaps over 1 eV in r²SCAN, on three oxides and TiCoSb, whose gaps reach 2.2 eV, it fell short of all 14 measured coefficients, typically by a third."}, "notes": ["BoltzTraP2 interpolated the bands from 129 k-points that symmetry leaves distinct, and misses further points near the edges by about 3 meV.", "Each mass is that of one parabolic band with as many holes and the same conductivity or Seebeck coefficient.", "The values without an axis are for grains of all orientations side by side.", "While one sign of carrier conducts, the coefficient depends on how the relaxation time changes with energy, and not on its length. The second set of values has scattering in proportion to the density of states, which in doped crystals missed measurements by more, nearly always falling short, and sometimes had the wrong sign.", "The highest power factor is sought among the dopings of 10¹⁷ to 10²¹ per cm³ that give the coefficient the carriers' own sign, and leave the Fermi level within 0.5 eV of the gap.", "Doping only moves the Fermi level in the static crystal's bands, which is crude at 10²¹ per cm³. Phonon drag and polarons are left out, and whether the crystal can be so doped or so heated isn't calculated.", "The remaining notes are on the crystal's structure and ground state.", "The gap in r²SCAN is typically 20 to 30% too narrow, by our tests."], "structure": {"cell": {"a": 8.136, "b": 6.319, "c": 11.138}, "sites": [["Rb", "4c", 0.009, 0.25, 0.1979], ["Rb", "4c", 0.3462, 0.25, 0.9151], ["Mg", "4c", 0.2762, 0.25, 0.5794], ["H", "4c", 0.188, 0.25, 0.4259], ["H", "4c", 0.5013, 0.25, 0.5801], ["H", "8d", 0.1935, 0.0126, 0.6534]], "relaxed_in": "r²SCAN", "starting_structure": "a calculated one from the Materials Project"}, "values": {"net_doping_per_cm3": [1e+18, 1e+19, 1e+20, 1e+21], "seebeck_coefficient_microvolt_per_K": {"300 K": [656, 458, 262, 88], "600 K": [727, 528, 331, 138], "900 K": [767, 568, 370, 174]}, "seebeck_coefficient_with_scattering_by_density_of_states_microvolt_per_K": {"300 K": [606, 408, 214, 50], "600 K": [684, 486, 288, 99], "900 K": [729, 530, 332, 137]}, "seebeck_coefficient_by_axis_microvolt_per_K": {"a": {"300 K": [658, 460, 264, 89], "600 K": [722, 523, 325, 128], "900 K": [754, 556, 358, 158]}, "b": {"300 K": [638, 440, 243, 57], "600 K": [714, 516, 318, 135], "900 K": [771, 572, 375, 187]}, "c": {"300 K": [694, 496, 300, 126], "600 K": [763, 564, 366, 168], "900 K": [792, 594, 396, 196]}}, "conductivity_over_relaxation_time_1e18_per_ohm_m_s": {"300 K": [0.012, 0.12, 1.2, 9.1], "600 K": [0.0083, 0.083, 0.82, 6.8], "900 K": [0.0058, 0.058, 0.57, 5.0]}, "conductivity_over_relaxation_time_by_axis_1e18_per_ohm_m_s": {"a": {"300 K": [0.019, 0.19, 1.9, 15], "600 K": [0.014, 0.14, 1.3, 11], "900 K": [0.0091, 0.091, 0.89, 7.5]}, "b": {"300 K": [0.012, 0.12, 1.1, 7.1], "600 K": [0.0071, 0.07, 0.68, 5.2], "900 K": [0.0048, 0.048, 0.47, 4.0]}, "c": {"300 K": [0.0046, 0.046, 0.46, 5.0], "600 K": [0.0044, 0.044, 0.44, 4.3], "900 K": [0.0036, 0.036, 0.36, 3.3]}}, "fermi_level_below_the_valence_band_top_eV": {"300 K": [-0.14, -0.08, -0.02, 0.08], "600 K": [-0.34, -0.22, -0.09, 0.05], "900 K": [-0.56, -0.38, -0.2, 0.0]}, "conductivity_mass_in_electron_masses": {"300 K": [2.4, 2.4, 2.4, 3.1], "600 K": [3.4, 3.4, 3.4, 4.1], "900 K": [4.8, 4.8, 4.9, 5.7]}, "seebeck_mass_in_electron_masses": {"300 K": [3.5, 3.5, 3.5, 3.1], "600 K": [3.0, 3.0, 3.0, 2.7], "900 K": [2.8, 2.8, 2.7, 2.6]}, "highest_power_factor_over_relaxation_time_1e10_W_per_m_K2_s": {"300 K": 9.9, "600 K": 14, "900 K": 15}, "doping_at_that_power_factor_per_cm3": {"300 K": 3e+20, "600 K": 6e+20, "900 K": 8e+20}, "seebeck_coefficient_at_that_power_factor_microvolt_per_K": {"300 K": 169, "600 K": 185, "900 K": 194}, "gap_of_these_bands_eV": 4.97}, "ground_state": {"method": "r²SCAN", "program": "dft", "energy_above_hull_meV_per_atom": 27, "magnetic_order": "none"}, "notes_on_the_results": {"notes": ["The bands are r²SCAN's, corrected by a fit to HSE06's own levels at 35 k-points. Near the edges the fit misses a point that is left out of it by about 2 meV, on average.", "The bands have a gap of 4.97 eV, against a gap of 4.44 eV in r²SCAN with spin–orbit coupling.", "Within 0.3 eV of their top, the valence bands have maxima at a point near k = (0, 0.22, 0) (2 valleys), at a point near k = (0, 0, 0.33) (2 valleys, 0.20 eV lower), at the zone-boundary point k = (0, 0, 0.5) (one valley, 0.22 eV lower) and at the zone-boundary point k = (0.5, 0.5, 0) (one valley, 0.30 eV lower). Here k is in the reciprocal axes of the conventional cell. Valleys with a barrier of under 15 meV between them count as one.", "The remaining notes are on the crystal's structure and ground state.", "The crystal lies 27 meV per atom above another structure of this formula, one built by analogy in space group I4/mmm."]}, "run_times": {"this_property": ["r²SCAN+SOC single point with band energies, 5 runs (28 atoms, 16 k-points): from 13 s (bands at 20 k-points) to 99 s (bands at 44 k-points) on 16 vCPUs, summing to 3.1 min.", "Gaussian-process model of a hybrid's correction to the bands, 3 runs: 1 to 2 s each on 4 vCPUs (AMD EPYC), summing to 4 s.", "HSE06+SOC single point with band energies, 2 runs (28 atoms, 8 k-points, light settings): 84 s (bands at 12 k-points) and 2.8 min (bands at 18 k-points) on 32 vCPUs (Intel Xeon).", "BoltzTraP2, band interpolation and Boltzmann transport (28 atoms, 19 bands, 129 irreducible k-points): 4 s on 4 vCPUs (AMD EPYC).", "BoltzTraP2, band interpolation and search for valleys (28 atoms, 19 bands, 129 irreducible k-points): 2 s on 4 vCPUs (AMD EPYC).", "Together these used 3.1 vCPU-hours."]}}